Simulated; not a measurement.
{"formula": "YSnTe3", "space_group": "C2/m", "property": "plasma frequency and Fermi velocity", "method": {"name": "r²SCAN+rVV10", "program": "The DFT code and BoltzTraP2 26.3.1", "known_error": "In our tests on 28 metals, its plasma frequencies missed the measured ones by 13% in the median and were mostly too high, most of all in the magnets Fe and FeSn, at 1.7 and 2.6 times the measured."}, "notes": ["BoltzTraP2 interpolated the bands from 457 irreducible k-points. The sums over the Fermi surface are at 300 K, without spin–orbit coupling. The plasma frequency is Drude's, unscreened. All electrons are taken to have one mean free path λ, which isn't calculated. Correlations that make electrons heavier are left out."], "caution": "Some of these results are doubtful; see the notes after them.", "structure": {"cell": {"a": 18.605, "b": 4.51, "c": 8.158, "beta": 104.19}, "sites": [["Y", "4i", 0.2191, 0, 0.2472], ["Sn", "4i", 0.4528, 0, 0.3042], ["Te", "4i", 0.0354, 0, 0.1743], ["Te", "4i", 0.1692, 0, 0.5793], ["Te", "4i", 0.3333, 0, 0.009]], "relaxed_in": "r²SCAN+rVV10", "starting_structure": "a calculated one from the Alexandria database"}, "values": {"plasma_frequency_eV": 0.78, "rms_fermi_velocity_1e5_m_per_s": 3.46, "resistivity_times_mean_free_path_1e-16_ohm_m2": 300, "lowest_plasma_frequency_eV": 0.46, "highest_plasma_frequency_eV": 1.15, "resistivity_times_mean_free_path_along_best_axis_1e-16_ohm_m2": 149, "resistivity_times_mean_free_path_along_worst_axis_1e-16_ohm_m2": 743}, "ground_state": {"method": "r²SCAN+rVV10", "program": "dft", "energy_above_hull_meV_per_atom": 71, "magnetic_order": "none"}, "notes_on_the_results": {"notes": ["The plasma frequency is 1.15 eV at 22° from the normal to the ab plane, 0.54 along b and 0.46 along [10−1], with a root mean square of 0.78. On their own k-mesh, these sums have 0.065 states per eV and atom at the Fermi level.", "The resistivity times λ is 149 × 10⁻¹⁶ Ω m² at 21° from the normal to the ab plane, 513 along b and 743 along [10−1], with a harmonic mean of 300.", "In this method it has few carriers, whose number rests on a slight overlap of the bands, so these figures are only rough.", "The remaining notes are on the crystal's structure and ground state.", "The ground state's bands, in r²SCAN+rVV10, touch or overlap only slightly, and that functional can close a real gap."]}, "run_times": {"this_property": ["r²SCAN+rVV10 single point with band energies, 5 runs (10 atoms, 135 k-points): from 12 s (bands at 69 k-points) to 26 s (bands at 320 k-points) on 16 vCPUs, summing to 93 s.", "BoltzTraP2, band interpolation and Boltzmann transport, 3 runs (10 atoms, 2 bands): from 3 s (69 irreducible k-points) to 3 s (457 irreducible k-points) on 4 vCPUs (AMD EPYC), summing to 9 s.", "Together these used 25 vCPU-minutes."]}}